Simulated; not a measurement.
{"formula": "Zr3Ru4Al", "space_group": "Pmmm", "property": "electric field gradients and quadrupole couplings", "method": {"name": "r²SCAN", "program": "dft", "known_error": "In our tests on 74 crystals, 83 quadrupole couplings of various elements lay typically 10% from the measured ones, and within 25% four times in five, though small ones can be far off."}, "notes": ["The gradients are for atoms at rest. Vzz is the tensor's principal value of largest size. A coupling is the size of eQVzz/h, for the isotope's tabulated quadrupole moment Q (Stone, IAEA, INDC(NDS)-0833, 2021). A site's number counts its element's sites in the structure's order."], "values": {"sites": {"Zr1": {"Vzz_1e21_V_per_m2": 1.65, "asymmetry": 0.24, "isotope": "91Zr", "quadrupole_coupling_size_MHz": 7.03, "highest_NQR_line_MHz": 2.09}, "Zr2": {"Vzz_1e21_V_per_m2": -0.72, "asymmetry": 0.62, "isotope": "91Zr", "quadrupole_coupling_size_MHz": 3.06, "highest_NQR_line_MHz": 0.862}, "Ru1": {"Vzz_1e21_V_per_m2": -2.93, "asymmetry": 0.12, "isotope": "101Ru", "quadrupole_coupling_size_MHz": 32.6, "highest_NQR_line_MHz": 9.73}, "Ru2": {"Vzz_1e21_V_per_m2": -7.23, "asymmetry": 0.23, "isotope": "101Ru", "quadrupole_coupling_size_MHz": 80.4, "highest_NQR_line_MHz": 23.9}, "Ru3": {"Vzz_1e21_V_per_m2": -3.24, "asymmetry": 0.31, "isotope": "101Ru", "quadrupole_coupling_size_MHz": 36.1, "highest_NQR_line_MHz": 10.6}, "Al": {"Vzz_1e21_V_per_m2": 1.01, "asymmetry": 0.26, "Vzz_axis": "along a", "isotope": "27Al", "quadrupole_coupling_size_MHz": 3.58, "highest_NQR_line_MHz": 1.06}}}, "structure": {"cell": {"a": 3.233, "b": 4.486, "c": 9.017}, "sites": [["Zr", "1a", 0, 0, 0], ["Zr", "2r", 0, 0.5, 0.2635], ["Ru", "1f", 0.5, 0.5, 0], ["Ru", "1h", 0.5, 0.5, 0.5], ["Ru", "2s", 0.5, 0, 0.2564], ["Al", "1c", 0, 0, 0.5]], "relaxed_in": "r²SCAN", "starting_structure": "a calculated one from the Alexandria database"}, "ground_state": {"method": "r²SCAN", "program": "dft", "energy_above_hull_meV_per_atom": 16, "magnetic_order": "none"}, "notes_on_the_results": {"notes": ["By Löwdin's projections, Al's p orbital along the axis of Vzz holds 0.70 electrons, and the two across it 0.80 each on average. These counts move charge from anions to cations, so they compare only between sites with like neighbours, and to about 0.03 electron. In our tests an imbalance of under 0.2 electron followed the gradient poorly.", "At Zr1, Zr2, Ru1, Ru2 and Ru3, a coarser mesh of k-points may change the gradient by up to a quarter, or by 0.04 × 10²¹ V/m² where it is small.", "The remaining notes are on the crystal's structure and ground state.", "The crystal lies 16 meV per atom above another structure of this formula, one built by analogy with a form of Zr₃Ru₄In, in space group R-3m."]}, "run_times": {"this_property": ["r²SCAN single point with electric field gradients, 2 runs (8 atoms): 12 s (1,400 k-points) and 27 s (3,080 k-points) on 16 vCPUs (AMD EPYC).", "r²SCAN single point (8 atoms, 640 k-points): 32 s on 4 vCPUs (AMD EPYC).", "Together these used 13 vCPU-minutes."]}}